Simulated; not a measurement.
{"formula": "K3YSi2O7", "space_group": "P6_3/mmc", "property": "elastic stiffness", "method": {"name": "r²SCAN, from the stresses under small strains with the atoms relaxed, at 0 K", "program": "dft", "known_error": "In our tests of r²SCAN on semiconductors and insulators without moments, the bulk modulus was typically 6% from the measured one (167 crystals), and the shear modulus 4%, mostly too high (57)."}, "notes": ["The remaining notes are on the crystal's structure and ground state.", "The gap in r²SCAN is typically 20 to 30% too narrow, by our tests."], "caution": "Some of these results are doubtful; see the notes after them.", "structure": {"cell": {"a": 5.775, "c": 14.102}, "sites": [["K", "2b", 0, 0, 0.25], ["K", "4f", "1/3", "2/3", 0.5882], ["Y", "2a", 0, 0, 0], ["Si", "4f", "1/3", "2/3", 0.133], ["O", "2c", "1/3", "2/3", 0.25], ["O", "12k", 0.1795, 0.359, 0.0965]], "relaxed_in": "r²SCAN", "starting_structure": "a calculated one from the Materials Cloud three-dimensional crystals database, as copied in the data set Massive Atomic Diversity"}, "values": {"bulk_modulus_GPa": null, "shear_modulus_GPa": null, "young_modulus_GPa": null, "poisson_ratio": null, "elastically_stable": null, "elastic_constants_GPa": null, "density_g_per_cm3": 3.05}, "ground_state": {"method": "r²SCAN", "program": "dft", "energy_above_hull_meV_per_atom": 0, "magnetic_order": "none"}, "notes_on_the_results": {"notes": ["A strain of about 1% moves atoms by up to 0.18 Å, too far for the stresses to be taken as linear in it, so there are no reliable elastic constants. The crystal is very soft along that motion, or unstable. Atoms of the site O2, counting that element's sites in the structure's order, move furthest, one of them roughly along [01−1], under the strain ε₁ = −0.2%, ε₂ = −0.8%, ε₄ = −0.7%, ε₅ = +1.3%, ε₆ = −0.9% (x along a and y in the plane of a and b).", "A linear fit to the stresses all the same gives, in GPa, C₁₁ = 156, C₁₂ = 41.2, C₁₃ = 52.5, C₃₃ = 210, C₄₄ = 41.0 (atoms relaxed under strains of about 1%, x along a and y in the plane of a and b). Hill's mean of those gives a bulk modulus of 89.3 GPa and a shear modulus of 51.8 GPa. These numbers may be far off, and don't count as results."]}, "run_times": {"this_property": ["r²SCAN relaxation in a fixed cell for the elastic constants, 2 runs (26 atoms, 50 k-points, 5 steps): 24 to 28 s each on 4 vCPUs (Intel Xeon).", "r²SCAN relaxation in a fixed cell for the elastic constants, 2 runs (26 atoms, 50 k-points, 8 steps): 4 s each on one H100 GPU.", "Together these used 3.5 vCPU-minutes and 8 s of an H100."]}}